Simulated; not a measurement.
{"formula": "ZnBeS2", "space_group": "Cm", "property": "shifts of the vibrations at Γ with pressure", "method": {"name": "harmonic modes at Γ, from force constants by perturbation theory in r²SCAN, in cells with 2% less and more volume, with the shape and atoms relaxed", "program": "The DFT code, with our own scripts for the modes and their slopes", "known_error": "In our tests on 14 insulators without moments, half of 62 measured slopes, all under 10 cm⁻¹ per GPa, were met within 0.4, and nine in ten within 1.1."}, "notes": ["A Grüneisen parameter is −d ln ν/d ln V, and a slope is that times the frequency over the bulk modulus, both at zero pressure and 0 K.", "In our tests, two codes' Grüneisen parameters differed by up to 0.15 for lines above 170 cm⁻¹, and mostly by up to 0.4 for those from 90 to 150, and none under 90 was compared. For a line near 90 cm⁻¹ that pressure softens fast, they were −5.9 and −4.4.", "Polar modes are taken at their transverse frequencies.", "The cell's angles change too, so the axes' changes needn't add up to the volume's.", "The remaining notes are on the crystal's structure and ground state.", "The gap in r²SCAN is typically 20 to 30% too narrow, by our tests."], "values": {"highest_mode_slope_cm-1_per_GPa": 8.0, "highest_mode_gruneisen_parameter": 1.24, "least_gruneisen_parameter_of_modes_from_50_cm-1": -0.7, "modes": [{"frequency_cm-1": 84, "symmetry": "A″", "allowed_in": "Raman and infrared", "gruneisen_parameter": -0.7, "slope_cm-1_per_GPa": -0.6, "kinetic_energy_and_motion": "Zn 76%, S 23%"}, {"frequency_cm-1": 99, "symmetry": "A′", "allowed_in": "Raman and infrared", "gruneisen_parameter": -0.4, "slope_cm-1_per_GPa": -0.5, "kinetic_energy_and_motion": "Zn 66%, S 30%"}, {"frequency_cm-1": 140, "symmetry": "A″", "allowed_in": "Raman and infrared", "gruneisen_parameter": -0.1, "slope_cm-1_per_GPa": -0.2, "kinetic_energy_and_motion": "S 54%, Zn 32%"}, {"frequency_cm-1": 144, "symmetry": "A′", "allowed_in": "Raman and infrared", "gruneisen_parameter": 0.4, "slope_cm-1_per_GPa": 0.7, "kinetic_energy_and_motion": "Zn 80%, S 17%"}, {"frequency_cm-1": 179, "symmetry": "A′", "allowed_in": "Raman and infrared", "gruneisen_parameter": 0.64, "slope_cm-1_per_GPa": 1.3, "kinetic_energy_and_motion": "S 50%, Zn 37%"}, {"frequency_cm-1": 181, "symmetry": "A″", "allowed_in": "Raman and infrared", "gruneisen_parameter": -0.09, "slope_cm-1_per_GPa": -0.2, "kinetic_energy_and_motion": "S 78%, Be 19%"}, {"frequency_cm-1": 243, "symmetry": "A′", "allowed_in": "Raman and infrared", "gruneisen_parameter": 1.25, "slope_cm-1_per_GPa": 3.5, "kinetic_energy_and_motion": "S 48%, Zn 47%"}, {"frequency_cm-1": 276, "symmetry": "A′", "allowed_in": "Raman and infrared", "gruneisen_parameter": 1.28, "slope_cm-1_per_GPa": 4.0, "kinetic_energy_and_motion": "S 65%, Zn 30%"}, {"frequency_cm-1": 309, "symmetry": "A″", "allowed_in": "Raman and infrared", "gruneisen_parameter": 1.36, "slope_cm-1_per_GPa": 4.8, "kinetic_energy_and_motion": "S 79%, Zn 21%"}, {"frequency_cm-1": 309, "symmetry": "A′", "allowed_in": "Raman and infrared", "gruneisen_parameter": 1.28, "slope_cm-1_per_GPa": 4.5, "kinetic_energy_and_motion": "S 84%"}, {"frequency_cm-1": 312, "symmetry": "A″", "allowed_in": "Raman and infrared", "gruneisen_parameter": 1.37, "slope_cm-1_per_GPa": 4.9, "kinetic_energy_and_motion": "S 80%, Zn 20%"}, {"frequency_cm-1": 319, "symmetry": "A′", "allowed_in": "Raman and infrared", "gruneisen_parameter": 1.38, "slope_cm-1_per_GPa": 5.1, "kinetic_energy_and_motion": "S 82%, Zn 18%"}, {"frequency_cm-1": 343, "symmetry": "A′", "allowed_in": "Raman and infrared", "gruneisen_parameter": 1.06, "slope_cm-1_per_GPa": 4.2, "kinetic_energy_and_motion": "S 94%"}, {"frequency_cm-1": 345, "symmetry": "A′", "allowed_in": "Raman and infrared", "gruneisen_parameter": 1.13, "slope_cm-1_per_GPa": 4.5, "kinetic_energy_and_motion": "S 92%"}, {"frequency_cm-1": 360, "symmetry": "A′", "allowed_in": "Raman and infrared", "gruneisen_parameter": 1.22, "slope_cm-1_per_GPa": 5.0, "kinetic_energy_and_motion": "S 96%"}, {"frequency_cm-1": 455, "symmetry": "A″", "allowed_in": "Raman and infrared", "gruneisen_parameter": 2.34, "slope_cm-1_per_GPa": 12.2, "kinetic_energy_and_motion": "Be 80%, S 20%; stretches Be–S"}, {"frequency_cm-1": 476, "symmetry": "A″", "allowed_in": "Raman and infrared", "gruneisen_parameter": 2.16, "slope_cm-1_per_GPa": 11.8, "kinetic_energy_and_motion": "Be 80%, S 20%; stretches Be–S"}, {"frequency_cm-1": 512, "symmetry": "A′", "allowed_in": "Raman and infrared", "gruneisen_parameter": 1.84, "slope_cm-1_per_GPa": 10.8, "kinetic_energy_and_motion": "Be 81%, S 19%; stretches Be–S"}, {"frequency_cm-1": 539, "symmetry": "A′", "allowed_in": "Raman and infrared", "gruneisen_parameter": 1.49, "slope_cm-1_per_GPa": 9.2, "kinetic_energy_and_motion": "Be 88%; stretches Be–S"}, {"frequency_cm-1": 551, "symmetry": "A′", "allowed_in": "Raman and infrared", "gruneisen_parameter": 1.36, "slope_cm-1_per_GPa": 8.6, "kinetic_energy_and_motion": "Be 87%; stretches Be–S"}, {"frequency_cm-1": 562, "symmetry": "A′", "allowed_in": "Raman and infrared", "gruneisen_parameter": 1.24, "slope_cm-1_per_GPa": 8.0, "kinetic_energy_and_motion": "Be 93%; stretches Be–S"}], "bulk_modulus_GPa": 87, "percent_change_of_axes_for_1_percent_of_volume": {"a": 0.33, "b": 0.36, "c": 0.31}}, "structure": {"cell": {"a": 11.983, "b": 3.611, "c": 6.317, "beta": 99.55}, "sites": [["Zn", "2a", 0, 0, 0], ["Zn", "2a", 0.2434, 0, 0.7345], ["Be", "2a", 0.4926, 0, 0.4851], ["Be", "2a", 0.7488, 0, 0.2483], ["S", "2a", 0.1962, 0, 0.0763], ["S", "2a", 0.4392, 0, 0.7849], ["S", "2a", 0.6717, 0, 0.5272], ["S", "2a", 0.9284, 0, 0.3209]], "relaxed_in": "r²SCAN", "starting_structure": "a calculated one from the Alexandria database"}, "ground_state": {"method": "r²SCAN", "program": "dft", "energy_above_hull_meV_per_atom": 23, "magnetic_order": "none"}, "notes_on_the_results": {"notes": ["A separate calculation of its harmonic spectrum, by frozen waves, found no imaginary mode at its own wavevectors."]}, "run_times": {"this_property": ["r²SCAN relaxation in a fixed cell, 7 runs (8 atoms, 288 k-points): from 7 s (1 step) to 17 s (4 steps) on 16 vCPUs (AMD EPYC), summing to 84 s.", "r²SCAN DFPT Γ-point phonons with their ground state, 3 runs (8 atoms, 80 k-points): 10 to 16 s each on 16 vCPUs (Intel Xeon), summing to 39 s.", "Together these used 33 vCPU-minutes."]}}